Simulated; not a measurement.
{"formula": "Ba(BF4)F", "space_group": "Pmn2_1", "property": "Pockels effect", "method": {"name": "r²SCAN perturbation theory for χ⁽²⁾, the Raman tensors, the Born charges and the vibrations at Γ, in a clamped cell at 0 K and at low optical frequency", "program": "Our DFT code, with our own scripts for combining those by Veithen, Gonze and Ghosez's formula", "known_error": "In our tests on ten bulk crystals with gaps over 1.5 eV in r²SCAN, a main entry was typically 16% from the measured one and 0.6 to 1.3 times it, but three or four times off against films of AlN and GaN, and other entries were rougher."}, "notes": ["r is in Voigt's notation, with x, y and z along a, b and c. Symmetry gives the entries that aren't listed, and all change sign in the inverted crystal.", "Each largest value is over all polarisations of the light and directions of the field. The field's sense, which isn't given, is the one that makes r positive, and its parts' signs follow that.", "A field E changes the refractive index n by −n³rE/2.", "The remaining notes are on the crystal's structure and ground state.", "The gap of a halide in r²SCAN is typically 25 to 35% too narrow, by our tests."], "structure": {"cell": {"a": 4.984, "b": 8.501, "c": 4.483}, "sites": [["Ba", "2a", 0, 0.1609, 0], ["B", "2a", 0, 0.6393, 0.095], ["F", "2a", 0, 0.4857, -0.0013], ["F", "2a", 0, 0.6511, 0.4054], ["F", "2a", 0, 0.9826, 0.4974], ["F", "4b", 0.2286, 0.7204, 0.9887]], "relaxed_in": "r²SCAN", "starting_structure": "a calculated one, made by putting other elements into a structure from the Materials Project or the Crystallography Open Database and relaxing it with the learned potential PET-OMat"}, "values": {"largest_r_pm_per_V": 0.47, "largest_n3r_pm_per_V": 1.48, "largest_n3r_over_the_permittivity_along_the_field_pm_per_V": 0.24, "of_the_largest_r": {"light_polarised": "along c", "field": "along c", "electrons_part_pm_per_V": 0.23, "ions_part_pm_per_V": 0.23, "clamped_permittivity_along_the_field": 6.23, "vibrations_that_give_most": [{"frequency_cm-1": 98, "part_pm_per_V": 0.17, "kinetic_energy": "81% on F and 15% on Ba"}, {"frequency_cm-1": 129, "part_pm_per_V": 0.07, "kinetic_energy": "81% on F and 15% on Ba"}, {"frequency_cm-1": 220, "part_pm_per_V": -0.05, "kinetic_energy": "100% on F"}]}, "r_pm_per_V": {"r33": -0.47, "r51": 0.41, "r13": 0.24, "r23": -0.15, "r42": 0.11}, "electrons_parts_pm_per_V": {"r33": -0.23, "r51": 0.13, "r13": 0.13, "r23": 0.05, "r42": 0.05}, "ions_parts_pm_per_V": {"r33": -0.23, "r51": 0.28, "r13": 0.11, "r23": -0.2, "r42": 0.06}, "refractive_indices_for_light_polarised": {"along a": 1.468, "along b": 1.454, "along c": 1.47}}, "ground_state": {"method": "r²SCAN", "program": "our DFT code", "energy_above_hull_meV_per_atom": 0, "magnetic_order": "none"}, "notes_on_the_results": {"notes": ["The electrons' response keeps r²SCAN's own gap, which is about 8.7 eV on its k-mesh, though a mesh can miss the band edges. The cell is clamped, as above its acoustic resonances, so the part that a piezoelectric strain adds is left out.", "The product n³r is largest for about the same light and field as r.", "The ratio of n³r to the clamped permittivity along the field is largest for about the same light and field as r.", "The remaining notes are on the crystal's structure and ground state.", "An estimate puts this formula's other structure higher. It rests on a stored DFT result in VASP's r²SCAN, shifted by a fit to the scale of our DFT code's r²SCAN. Only the shift depends on a structure that a learned potential relaxed."]}, "run_times": {"this_property": ["Our DFT code, r²SCAN DFPT Raman tensors and χ⁽²⁾ with their ground state (14 atoms, 32 k-points, further k-points of its own for the field's response): 22 s on 16 vCPUs (AMD EPYC).", "Our DFT code, r²SCAN DFPT Γ-point phonons, permittivity and Born charges with their ground state (14 atoms, 48 k-points, further k-points of its own for the field's response): 29 s on 16 vCPUs (AMD EPYC).", "Together these used 14 vCPU-minutes."]}}